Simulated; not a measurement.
{"title": "On bare hexagonal La₂O₃(0001), SiF₄ converts the oxide: one La atom leaves with F ligands, and the rest of the reagent stays", "sort": "conversion", "process": "A model of a step in thermal atomic layer etching. Materials and reagents are varied systematically, so this pair needn't be a known or workable etch.", "surface": "bare hexagonal La₂O₃(0001). The reacting atom is one of the top La atoms, chosen for its low coordination. It starts with 6 O as neighbours.", "notation": "Each energy is that of its equation's right side less the left, so it's negative where energy is released. What isn't in square brackets is a gas.", "series": [{"series": "On oxides, SiF₄ converts the oxide: a metal atom leaves with F ligands, and the rest of the reagent stays", "what_changes": "the surface", "here": "bare hexagonal La₂O₃(0001)"}, {"series": "On bare hexagonal La₂O₃(0001), a reagent converts the oxide: one La atom leaves with F ligands, and the rest of the reagent stays", "what_changes": "the reagent", "here": "SiF₄"}], "method": {"slab": "The slab was cut from the bulk crystal, with 2 layers of five planes, of which the lowest is held. Its back is bare and relaxed. For this record DFT relaxed all but the 45 held atoms of the slab's 90 (La₃₆O₅₄), in a periodic cell of 11.79 by 11.79 Å at 120° (1.20 nm²) that is 30 Å high.", "dft": "Plane-wave PAW DFT in our DFT code, with a cutoff of 570 eV (around which the plane waves fade out), a 2×2 mesh of k-points shifted from Γ by 0.5 and 0.5 of a step, Gaussian smearing of 0.02 eV and a dipole correction. Each gas is one molecule in a box, at the same cutoff. Structures were converged on r²SCAN+rVV10's own forces, to 0.03 eV/Å unless a doubt says otherwise, by our optimiser, in which a learned potential only chooses the next point. Each energy is then a single point with a search for lower electronic states, magnetic ones included. The values in HSE06-D3(BJ), rev-vdW-DF2, RPBE and ωB97M-V are such single points on r²SCAN+rVV10's structures, and not those methods' own minima or saddles. RPBE has no dispersion term, so can put a state that dispersion binds, as it does a large adsorbed molecule, far too high.", "search": "Each changed surface was searched with the potential PET-MAD-S 1.6, learned from r²SCAN without spin, with D3(BJ) added, in 432 relaxations from random starts, short hot dynamics, ligands placed anew and hops of anions. Only forms in which every ligand is whole and bonded to some metal atom or the new centre, and no other metal atom has moved by over 1.6 Å, were counted. Those counts include a deeper search, from new starts and with more moves of anions, for the surface with 1 Si in place of its La atom, and 1 F adsorbed. Molecules' shapes and spins were searched with the learned potential OrbMol-v2. DFT relaxed the lowest one or few of each, and its own lowest is given. A lower form may exist."}, "known_errors": ["This sort of step hasn't been checked against measurements on surfaces.", "A search with twice the effort and another seed led DFT to a form of one of the changed surfaces over 0.1 eV lower in 11 of 46 repeated cases (by up to 1.33 eV). Those repeats were made without any deeper search. On halides, slabs with 1.5 to 2.1 times the atoms changed 12 cases' energies by 0.076 eV on average (2.1% of their mean size), and by at most 0.22. VASP, on the same structures and where it found the same total moments, changed 26 cases' energies by 0.035 eV on average (1.3% of their mean size), and by at most 0.18. A finer k-mesh changed 24 cases' energies by 0.007 eV on average (0.2% of their mean size), and by at most 0.08.", "With two or more ligands on the atom, one search alone can miss a far lower form. ", "Molecules and crystals passed our check of the changes between like cases, against measured or tabulated enthalpies, which include the vibrations that these energies lack. r²SCAN+rVV10's mean errors, with their shares of the enthalpies' mean size, were 0.17 eV (5%) for 19 sublimations of halides, 0.10 eV (9%) for 13 gaseous dimers and adducts, 0.31 eV (33%) for 9 gas reactions that each exchange two to four F for Cl (half of it from InF₃ alone) and 0.33 eV (35%) for 4 reactions that form gaseous acetylacetonates. In the first two groups its values mostly lie above the enthalpies. On r²SCAN+rVV10's structures the four shares were 4, 8, 50 and 52% in HSE06-D3(BJ); 11, 10, 39 and 46% in rev-vdW-DF2; 43, 42, 41 and 53% in RPBE; 4, 5, 35 and 24% in ωB97M-V.", "Energies are electronic ones, extrapolated to no smearing, with no zero-point, thermal or entropy terms and no spin–orbit coupling. They hold for this slab and coverage, and the slab's size wasn't varied for this case.", "These are differences between minima. No barrier was calculated, nor any decomposition of the ligands, and each gas is the one written molecule, though some would condense or form larger ones.", "A conversion counts from the free reagent and the bare surface, so it includes the binding of all that stays. The merely adsorbed reagent may lie far lower, so a negative value doesn't show that the oxide is etched."], "values": [{"quantity": "energy of the conversion", "definition": "[the starting surface] + SiF₄ → [the surface with 1 Si in place of its La atom, and 1 F adsorbed] + LaF₃", "eV": {"r²SCAN+rVV10": 0.78, "HSE06-D3(BJ)": 0.79, "rev-vdW-DF2": 0.6, "RPBE": 0.01, "ωB97M-V": 0.79}, "agreement": "The 4 methods with dispersion agree on the sign, and span 0.19 eV, or 24% of r²SCAN+rVV10's value."}], "notes": ["In the converted surface, 1 of the surface's own O has changed site. That state's energy includes this, on which the methods can differ much."], "states": {"about": "All of these are r²SCAN+rVV10's, unless a key names another method. An atom's number is its place in the cell, and a bonded neighbour is any atom within about 1.3 times the sum of the covalent radii. A slab's gap and edges are those of the whole thin slab at its k-points, surface states and underside included, so they aren't the material's own. Those points omit Γ, so they can overstate even the slab's gap, and serve only to compare states. Where a molecule has no bound empty level, its LUMO is a state of its box. The dipole is the whole cell's, and is positive where its positive end is on top. Numbers differ from state to state. Positions are those of the reacting atom, its ligands and their bonded neighbours, or of the atoms around a vacancy, with the vacuum along +z.", "each": [{"state": "the starting surface", "formula": "La₃₆O₅₄", "bonded_neighbours_Å": {"La78": "O87 2.35, O90 2.35, O86 2.35, O69 2.72, O70 2.72, O72 2.72"}, "bonds_that_tie_it_to_the_surface_Å": {"La78": [2.35, 2.35, 2.35, 2.72, 2.72, 2.72]}, "bader_charges_e": {"La78": 2.09}, "gap_eV": {"r²SCAN+rVV10": 4.45, "HSE06-D3(BJ)": 5.39}, "band_edges_from_the_vacuum_eV": {"r²SCAN+rVV10": {"highest_filled": -5.74, "lowest_empty": -1.29}, "HSE06-D3(BJ)": {"highest_filled": -6.37, "lowest_empty": -0.98}}, "dipole_e_Å": 0.01, "positions_Å": "O69 0.00 6.80 14.16; O70 1.96 10.20 14.16; O72 3.92 6.80 14.16; La78 1.96 7.94 15.67; O86 1.96 5.67 16.27; O87 0.00 9.07 16.27; O90 3.92 9.07 16.27"}, {"state": "SiF₄", "formula": "SiF₄", "bonded_neighbours_Å": {"Si1": "F4 1.56, F5 1.56, F2 1.56, F3 1.56"}, "bader_charges_e": {"Si1": 3.4, "F5": -0.85}}, {"state": "the surface with 1 Si in place of its La atom, and 1 F adsorbed", "formula": "La₃₅SiO₅₄F", "other_starts_relaxed_by_dft_lie_higher_by_eV": [0.45, 0.52, 0.52], "bonded_neighbours_Å": {"Si90": "O86 1.59, O89 1.65, O85 1.65, O72 1.73"}, "bonds_that_tie_it_to_the_surface_Å": {"Si90": [1.59, 1.65, 1.65, 1.73]}, "ligands'_bonds_to_metal_atoms_Å": ["F: F91–La75 2.37, F91–La76 2.37"], "bader_charges_e": {"Si90": 3.27, "F91": -0.81}, "gap_eV": {"r²SCAN+rVV10": 4.01, "HSE06-D3(BJ)": 5.06}, "band_edges_from_the_vacuum_eV": {"r²SCAN+rVV10": {"highest_filled": -5.57, "lowest_empty": -1.56}, "HSE06-D3(BJ)": {"highest_filled": -6.23, "lowest_empty": -1.17}}, "dipole_e_Å": -0.08, "positions_Å": "O72 4.06 6.73 14.27; La75 -1.96 7.83 15.72; La76 0.10 11.38 15.72; O85 2.31 6.06 16.09; O86 1.79 8.04 14.35; O89 3.76 8.57 16.09; Si90 2.87 7.41 15.33; F91 -0.39 9.29 16.73"}, {"state": "LaF₃", "formula": "LaF₃", "bonded_neighbours_Å": {"La1": "F2 2.10, F3 2.10, F4 2.10"}, "bader_charges_e": {"La1": 2.24, "F2": -0.75, "F3": -0.75, "F4": -0.75}, "homo_lumo_gap_eV": {"r²SCAN+rVV10": 6.68, "HSE06-D3(BJ)": 7.44}, "positions_Å": "La1 7.54 7.91 7.93; F2 6.81 6.42 6.63; F3 8.09 9.68 6.93; F4 8.99 7.22 9.28"}]}, "run_times": ["r²SCAN+rVV10 relaxation in our DFT code, with the learned potential PET-MAD choosing the steps, 5 runs (90 to 91 atoms): 78 to 456 s each on 16 vCPUs (AMD EPYC, Intel Xeon).", "r²SCAN+rVV10 single point in our DFT code, with a search for lower electronic states, 5 runs (90 to 91 atoms): 175 to 650 s each on 16 vCPUs (AMD EPYC, Intel Xeon 6975P-C, Intel Xeon Platinum 8488C).", "search for low forms with the learned potential PET-MAD and D3(BJ), 4 runs (91 to 92 atoms): 1,459 to 3,362 s each on 16 vCPUs (AMD EPYC).", "search for low forms with the learned potential PET-MAD and D3(BJ) (90 atoms): 1,950 s on 32 vCPUs (AMD EPYC).", "rev-vdW-DF2 single point in our DFT code, with a search for lower electronic states, 2 runs (90 to 91 atoms): 117 to 286 s each on 16 vCPUs (AMD EPYC, AMD EPYC 9755).", "RPBE single point in our DFT code, with a search for lower electronic states, 2 runs (90 to 91 atoms): 113 to 305 s each on 16 vCPUs (AMD EPYC, Intel Xeon 6975P-C).", "HSE06-D3(BJ) single point in our DFT code, with a search for lower electronic states (90 atoms): 36 s on one H200.", "ωB97M-V single point in our DFT code, with a search for lower electronic states (90 atoms): 90 s on one H200.", "search for a molecule's low forms with the learned potential OrbMol-v2, 2 runs (4 to 5 atoms): 17 to 18 s each on 8 vCPUs (AMD EPYC).", "r²SCAN+rVV10 relaxation of a molecule in our DFT code, with the learned potential OrbMol-v2 choosing the steps, 2 runs (4 to 5 atoms): 15 to 30 s each on 16 vCPUs (AMD EPYC).", "r²SCAN+rVV10 single point of a molecule in our DFT code, with a search for lower electronic states, 2 runs (4 to 5 atoms): 30 to 31 s each on 8 vCPUs (AMD EPYC).", "rev-vdW-DF2 single point of a molecule in our DFT code, with a search for lower electronic states, 2 runs (4 to 5 atoms): 22 to 24 s each on 8 vCPUs (AMD EPYC).", "RPBE single point of a molecule in our DFT code, with a search for lower electronic states, 2 runs (4 to 5 atoms): 10 to 13 s each on 8 vCPUs (AMD EPYC).", "HSE06-D3(BJ) single point of a molecule in our DFT code, with a search for lower electronic states, 2 runs (4 to 5 atoms): 26 to 27 s each on 8 vCPUs (AMD EPYC).", "ωB97M-V single point of a molecule in our DFT code, with a search for lower electronic states, 2 runs (4 to 5 atoms): 57 to 84 s each on 8 vCPUs (AMD EPYC).", "a run of our DFT code that needed more memory, 2 runs (91 atoms): 510 to 1,195 s each on 16 vCPUs (AMD EPYC, Intel Xeon 6975P-C).", "HSE06-D3(BJ) single point in our DFT code, with a search for lower electronic states (91 atoms): 30 s on one H100.", "ωB97M-V single point in our DFT code, with a search for lower electronic states (91 atoms): 84 s on one H100."]}